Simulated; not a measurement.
{"formula": "KHg(CN)2Cl·H2O", "space_group": "Pnma", "property": "spin–orbit splittings at the band edges", "method": {"name": "r²SCAN with spin–orbit coupling", "program": "dft", "known_error": "In our tests on 11 semiconductors with no atom heavier than tellurium, r²SCAN's split-off energies were typically 5% under the measured ones (in Carrier and Wei, arXiv:cond-mat/0403409), while its gaps are usually too narrow, and its spin splittings have had only one test against measurement (Sakano et al., arXiv:1205.3005)."}, "notes": ["The bands, and so the gap, were made self-consistent with spin–orbit coupling, with no atom moved.", "The crystal has an inversion, which with time reversal keeps every level twofold, so no band's spins are split.", "Coordinates of k are in the reciprocal axes of the conventional cell.", "The remaining notes are on the crystal's structure and ground state.", "The gap in r²SCAN+rVV10 is typically 20 to 30% too narrow, by our tests.", "With spin–orbit coupling a gap in r²SCAN+rVV10 is usually too narrow, so it needn't be nearer the real one than the gap without."], "structure": {"cell": {"a": 8.884, "b": 4.156, "c": 18.402}, "sites": [["K", "4c", 0.2162, 0.25, 0.0192], ["Hg", "4c", 0.0199, 0.25, 0.746], ["C", "4c", 0.0468, 0.25, 0.6357], ["C", "4c", 0.4888, 0.25, 0.6441], ["O", "4c", 0.2249, 0.25, 0.4286], ["N", "4c", 0.0635, 0.25, 0.5733], ["N", "4c", 0.4675, 0.25, 0.582], ["H", "4c", 0.1172, 0.25, 0.4349], ["H", "4c", 0.239, 0.25, 0.376], ["Cl", "4c", 0.2343, 0.25, 0.2573]], "relaxed_in": "r²SCAN+rVV10", "starting_structure": "a calculated one from the Materials Cloud three-dimensional crystals database, as copied in the data set Massive Atomic Diversity"}, "values": {"r²SCAN_gap_without_the_coupling_eV": 3.39, "r²SCAN_gap_with_the_coupling_eV": 3.28, "valence_top_at": "Γ", "conduction_bottom_at": "zone-boundary point k = (0, 0.5, 0.5)", "valence_spin_splitting_meV": 0, "valence_spin_splitting_coefficient_α_eV_Å": 0, "conduction_spin_splitting_meV": 0, "conduction_spin_splitting_coefficient_α_eV_Å": 0}, "ground_state": {"method": "r²SCAN+rVV10", "program": "dft", "energy_above_hull_meV_per_atom": 298, "magnetic_order": "none"}, "notes_on_the_results": {"notes": ["Without the coupling, neither edge is a threefold level that lies clear of the other bands, so no split-off energy is given."]}, "run_times": {"this_property": ["r²SCAN single point (40 atoms, 18 k-points): 15 s on 4 vCPUs (AMD EPYC).", "r²SCAN single point (40 atoms, 72 k-points): 15 s on 16 vCPUs (AMD EPYC).", "r²SCAN single point with band energies, 2 runs (40 atoms, 18 k-points): 13 s (bands at 23 k-points) and 14 s (bands at 32 k-points) on 16 vCPUs (AMD EPYC).", "r²SCAN+SOC single point with band energies (40 atoms, 18 k-points, with a search for the band edges over many further k-points): 2.0 min on 16 vCPUs (Intel Xeon).", "Together these used 44 vCPU-minutes."]}}